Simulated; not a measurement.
{"formula": "Sr2PdZrO6", "space_group": "P2_1/c", "property": "orbital make-up of the electronic states", "method": {"name": "r²SCAN, with Löwdin's projections of the states", "program": "our DFT code", "known_error": "In our tests on 61 crystals, our DFT code and VASP agreed within 0.05 eV on a centre and 1 point on a share nine times in ten, but another choice of orbitals often changes a share by 10 to 60% of itself, and typically moves a centre by 0.1 eV, or by 0.3 for an early metal's d and 0.7 for a metal's p."}, "notes": ["Our DFT code projects the states on free atoms' orbitals, made orthogonal by Löwdin's method, and our own script averages over energy, so counts and shares are approximate.", "A shell's centre is the mean energy of the middle 80% of its filled states, over all its element's atoms, and its marks are the means around their 10% and 90% points. Its count includes its share of the bonds, so a formally empty shell has one too.", "What a shell has below the lowest energy that is counted, as in the 2s bands of N, O and F, is left out, so its count can be short.", "Energies are from the valence-band top, and states are counted down to −12 eV. A shell may have gaps between its marks, so its centre is a mean and needn't be a level. Weight in a distant band can pull a mark far out, and the centre too.", "The shares of the highest filled and the lowest empty state are means over any states that are degenerate with them. Those within 0.3 eV can differ, since a flatter band nearby can outweigh that state.", "The rest of the states lies in shells that aren't named, such as most elements' outer s, or in no orbital, as between the atoms. Most metals' empty p shells aren't projected on, so their neighbours' counts and shares take in part of that weight.", "The empty d shell of Sr is projected on for the shares, and not for the counts.", "The d shell of Sr is wide enough to take in part of the neighbours' states, so its weight in the filled states can be too high.", "The remaining notes are on the crystal's structure and ground state.", "In our tests on compounds of Rh, Ir, Pd, Pt or Au with oxygen or a halogen, the gap in r²SCAN was typically 30 to 50% narrower than HSE06's, which may itself be too wide."], "structure": {"cell": {"a": 5.691, "b": 5.667, "c": 9.826, "beta": 125.28}, "sites": [["Sr", "4e", 0.2454, 0.0191, 0.7489], ["Pd", "2a", 0, 0, 0], ["Zr", "2d", 0.5, 0, 0.5], ["O", "4e", 0.1907, 0.2287, 0.4712], ["O", "4e", 0.2407, 0.7202, 0.4704], ["O", "4e", 0.3012, 0.0067, 0.2453]], "relaxed_in": "r²SCAN", "starting_structure": "a calculated one from the Alexandria database"}, "values": {"filled_shells": {"Pd 4d": {"electrons_per_atom": 7.8, "centre_eV": -3.74, "lower_mark_eV": -5.6, "upper_mark_eV": -0.3}, "Zr 4d": {"electrons_per_atom": 1.9, "centre_eV": -3.26, "lower_mark_eV": -5.4, "upper_mark_eV": -1.7}, "O 2p": {"electrons_per_atom": 5.0, "centre_eV": -2.29, "lower_mark_eV": -4.9, "upper_mark_eV": -0.6}}, "shares_within_0.3_eV_of_the_valence_band_top_percent": {"O 2p": 63, "Pd 4d": 32, "Sr 4d": 3, "the rest": 2}, "shares_within_0.3_eV_of_the_conduction_band_bottom_percent": {"Pd 4d": 44, "O 2p": 31, "Zr 4d": 14, "Sr 4d": 1, "the rest": 11}, "shares_of_the_highest_filled_state_percent": {"O 2p": 61, "Pd 4d": 33, "Sr 4d": 3, "Zr 4d": 1, "the rest": 2}, "shares_of_the_lowest_empty_state_percent": {"Pd 4d": 45, "O 2p": 26, "Zr 4d": 16, "Sr 4d": 1, "the rest": 12}}, "ground_state": {"method": "r²SCAN", "program": "our DFT code", "energy_above_hull_meV_per_atom": 0, "magnetic_order": "none"}, "run_times": {"this_property": ["Our DFT code, r²SCAN single point with density of states, 2 runs (20 atoms, 75 k-points, 700-point k-mesh for the density of states): 28 to 43 s each on 16 vCPUs (AMD EPYC).", "Of these, the runs added for the analysis of the shells (methods run: r²SCAN) used 7.5 vCPU-minutes.", "Of these, the runs added for the analysis of the band edges (methods run: r²SCAN) used 11 vCPU-minutes.", "A calculation may also rest on runs that weren't added for it."]}}